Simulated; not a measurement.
{"formula": "YV2Ir2", "space_group": "I4/mmm", "property": "magnetic moments under pressure", "method": {"name": "r²SCAN, from cells of slightly less and more volume with the shape and atoms relaxed, at 0 K", "program": "dft", "known_error": "In our tests of r²SCAN on three strongly magnetic metals, the net moment's fall with pressure was within 12% of the measured one in two of them, but three times too small in YFe₂, and in 29 crystals whose d ln m/d ln V was 1 or more, another meta-GGA found no magnetic order in half, and typically differed by a factor of two in the rest."}, "notes": ["The values leave out spin–orbit coupling."], "caution": "The crystal's structure or ground state is in some doubt; see the notes after the results.", "structure": {"cell": {"a": 4.192, "c": 10.237}, "sites": [["Y", "2a", 0, 0, 0], ["V", "4d", 0, 0.5, 0.25], ["Ir", "4e", 0, 0, 0.3729]], "relaxed_in": "r²SCAN", "starting_structure": "a guess, made by putting other elements into a known structure and scaling its cell"}, "values": {"log_moment_slope_with_log_volume": 6.66, "hydrostatic_bulk_modulus_GPa": 172}, "ground_state": {"method": "r²SCAN", "program": "dft", "energy_above_hull_meV_per_atom": 89, "magnetic_order": "antiferromagnetic"}, "notes_on_the_results": {"notes": ["With 2% less and more volume (steps of 0.02 in ln V), and the shape and atoms relaxed, in the same magnetic order, the pressure changes by +3.61 and −3.28 GPa, which is a bulk modulus of 172 GPa. Each 1% of volume changes a by 0.34% and c by 0.33%.", "The integral of the spin density's size, which is 0.36 μB per atom, changes by −13.30% when squeezed and by +13.33% when stretched, so d ln m/d ln V is 6.66.", "The remaining notes are on the crystal's structure and ground state.", "Only some starts reach its moments, and DFT often gives such a metal moments that the real one lacks, so this one's may not be real."]}, "run_times": {"this_property": ["r²SCAN relaxation in a fixed cell, 5 runs (10 atoms, 486 k-points, spin-polarised): from 19 s (1 step) to 47 s (3 steps) on 16 vCPUs (Intel Xeon), summing to 2.7 min."]}}